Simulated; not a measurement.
{"material": "Pmn2₁ TaIrTe₄(001) on Pnma TiSi(001)", "family": "joints between two conductors", "design": {"substrate": "TiSi", "film": "TaIrTe4", "fit": 1}, "method": "One abrupt interface between two stoichiometric slabs in vacuum, at 0 K, with the film strained to the substrate. Indices are on the axes of each space group's standard setting. Each crystal was relaxed beforehand in r²SCAN+rVV10 in VASP. The learned potential PET-MAD ranked its faces and endings, and with D3 chose the arrangement, and but for magnetic metals and some other magnets set the film's thinning and inner displacements and each slab's far face, which DFT holds as they are. r²SCAN+rVV10 in our DFT code (PAW, 480 eV, dipole correction) relaxed up to 6 Å on each side of the interface, and the same atoms of each slab alone, for up to three pairs of endings. The values are those of the pair with the highest work of separation less the cost of its two cuts, which is the potential's less what the bare slabs gain in DFT.", "check_against_measurements": {"summary": "The works were compared with published values for 30 pairs. The 6 pairs of solid elements, whose values rest on estimated surface energies, were 0.27 J/m² off (root mean square), but the 24 of a metal on a carbide, nitride or boride, mostly measured as liquid drops and then raised by 28% (the median by which the solid metals' calculated surface energies exceed their liquids' measured surface tensions), were 1.3 J/m² too high on average, and their differences hardly beat predicting none (1.15 against 1.26 J/m²). The work functions of 41 faces, nearly all of elements, were 0.31 eV off, and 0.11 eV too low on average. Works between other compounds, and the distance, are unchecked. About a fifth of the library was added after this comparison: most of its magnets, ordered alloys and semimetals, every crystal of over 24 atoms, and those with Pr, Nd or a noble gas.", "properties": {"work of separation": {"bar": "missed, with an error in a change of 1.18 J/m², against a bar of 0.45 and 1.44 for predicting no change", "least_change_taken_as_resolved": "1.45 J/m²"}, "contact potential": {"bar": "missed, with an error in a change of 0.41 eV, against a bar of 0.30 and 0.82 for predicting no change", "least_change_taken_as_resolved": "0.45 eV"}}}, "warnings": ["Nothing tests how far the two crystals would react in time, or whether this interface could be grown. Other faces, endings or oxygen contents can give very different values."], "caution": "Some of these results are doubtful; see the notes after them.", "substrate": {"formula": "TiSi", "space_group": "Pnma", "lattice_lengths_A": [6.5, 3.627, 4.988], "face": "(001)", "cells_in_the_ending": 1, "outer_planes_before_relaxing": "TiSi, TiSi at 1.2 Å, TiSi at 2.5 Å", "on_the_relaxed_bare_face": "each element's outermost atom lies at a depth of 0.0 Å for Si and 0.1 Å for Ti", "bare_work_function_eV": 3.99}, "film": {"formula": "TaIrTe4", "space_group": "Pmn2_1", "lattice_lengths_A": [3.817, 12.539, 13.399], "face": "(001)", "cells_in_the_ending": 1, "outer_planes_before_relaxing": "Te₂, Te₂ at 0.6 Å, Ta₂Ir₂ at 2.0 Å", "on_the_relaxed_bare_face": "each element's outermost atom lies at a depth of 0.0 Å for Te, 1.9 Å for Ta and 1.9 Å for Ir", "note": "The lattice lengths are the unstrained crystal's, and the bare levels the strained film's.", "bare_work_function_eV": 4.57}, "fit": "2 cells of TaIrTe₄(001) on 4 of TiSi(001), with [100] along [1-10], in 94.3 Å² and 128 atoms; the film is strained by +1.6% and −3.0% in the plane and +1.4% along its normal", "values": {"work_of_separation_J_per_m2": 0.89, "shortest_distance_across_A": 2.62, "contact_potential_eV": 0.59}, "standard_errors": {}, "definitions": {"work_of_separation_J_per_m2": "The energy to part the interface into two relaxed slabs, with the film still strained.", "shortest_distance_across_A": "The shortest distance between an atom of the substrate and one of the film.", "contact_potential_eV": "The film's work function less the substrate's, on the bare faces that join."}, "search": ["the learned potential PET-MAD, with D3's dispersion, relaxed 32 placings, and has a work of separation of 1.18 J/m² for this one", "TiSi ends, before relaxing and in one cell of its face, in TiSi, TiSi at 1.2 Å, TiSi at 2.5 Å", "TaIrTe₄ ends, before relaxing and in one cell of its face, in Te₂, Te₂ at 0.6 Å, Ta₂Ir₂ at 2.0 Å"], "other_endings": [], "bonding": "shortest distance across 2.62 Å (Te–Si, the film's atom first); contacts within 1.17 times their covalent radii and 0.7 Å of both atoms' shortest: Te–Si 4.2 per nm² at 2.62–2.68 Å, Te–Ti 17.0 per nm² at 2.82–3.15 Å", "structure": {"cell_A": [[3.627, 6.5, 0.0], [-10.881, 6.5, 0.0], [0.0, 0.0, 38.4]], "symbols": "Ti Si Si Ti Ti Si Si Ti Ti Si Si Ti Ti Si Si Ti Ti Si Si Ti Ti Si Si Ti Ti Si Si Ti Ti Si Si Ti Ti Si Si Ti Ti Si Si Ti Ti Si Si Ti Ti Si Si Ti Ti Si Si Ti Ti Si Si Ti Ti Si Si Ti Ti Si Si Ti Ti Si Si Ti Ti Si Si Ti Ti Si Si Ti Ti Si Si Ti Te Te Te Te Ta Ir Ir Ta Te Te Te Te Te Te Te Te Ta Ir Ir Ta Te Te Te Te Te Te Te Te Ta Ir Ir Ta Te Te Te Te Te Te Te Te Ta Ir Ir Ta Te Te Te Te", "substrate_atoms": 80, "positions_from_the_learned_potential_A": [[-6.35, 8.41, 7.57], [-4.53, 6.72, 7.47], [-4.54, 10.05, 8.39], [-6.35, 11.88, 8.63], [-4.54, 7.66, 9.92], [-6.35, 9.48, 9.95], [-9.97, 6.21, 11.03], [-4.53, 10.9, 11.08], [-6.35, 8.61, 12.36], [-4.53, 6.79, 12.45], [-4.53, 10.04, 13.5], [-6.35, 11.85, 13.58], [-4.54, 7.65, 14.86], [-6.34, 9.45, 14.97], [-9.96, 6.23, 15.99], [-4.53, 10.96, 15.98], [-6.31, 8.59, 17.46], [-4.53, 6.78, 17.44], [-4.52, 10.07, 18.31], [-6.35, 11.85, 18.58], [-2.72, 8.41, 7.57], [-0.91, 6.72, 7.47], [-4.54, 3.55, 8.39], [-6.35, 5.38, 8.63], [-0.91, 7.66, 9.92], [-2.72, 9.48, 9.95], [-6.35, 6.21, 11.03], [-4.53, 4.4, 11.08], [-2.72, 8.61, 12.36], [-0.91, 6.79, 12.45], [-4.53, 3.54, 13.5], [-6.35, 5.36, 13.59], [-0.91, 7.66, 14.85], [-2.72, 9.46, 14.94], [-6.35, 6.25, 16.01], [-4.53, 4.48, 15.94], [-2.74, 8.62, 17.39], [-0.91, 6.81, 17.42], [-4.54, 3.57, 18.21], [-6.35, 5.4, 18.63], [0.9, 1.91, 7.57], [-8.16, 6.72, 7.47], [-8.16, 10.05, 8.39], [0.9, 5.38, 8.63], [-8.16, 7.66, 9.92], [0.91, 2.98, 9.95], [0.91, 6.21, 11.03], [-8.16, 10.9, 11.08], [0.91, 2.11, 12.36], [-8.16, 6.79, 12.45], [-8.16, 10.04, 13.5], [0.91, 5.35, 13.58], [-8.16, 7.65, 14.86], [0.91, 2.95, 14.95], [0.9, 6.24, 15.98], [-8.16, 10.97, 15.96], [0.88, 2.09, 17.39], [-8.15, 6.8, 17.45], [-8.17, 10.0, 18.22], [0.88, 5.36, 18.56], [-2.72, 1.91, 7.57], [2.72, 6.72, 7.47], [-0.91, 3.55, 8.39], [-2.72, 5.38, 8.63], [-0.91, 1.16, 9.92], [-2.72, 2.98, 9.95], [-2.72, 6.21, 11.03], [-0.91, 4.4, 11.08], [-2.72, 2.11, 12.36], [2.72, 6.79, 12.45], [-0.91, 3.54, 13.5], [-2.72, 5.35, 13.58], [-0.9, 1.15, 14.85], [-2.72, 2.96, 14.94], [-2.72, 6.25, 15.99], [-0.91, 4.47, 15.95], [-2.71, 2.11, 17.37], [2.72, 6.78, 17.41], [-0.91, 3.55, 18.25], [-2.7, 5.36, 18.59], [-4.68, 8.93, 30.93], [0.9, 5.59, 30.91], [-2.82, 5.66, 30.47], [-8.24, 8.9, 30.35], [-5.02, 6.99, 29.02], [0.6, 3.62, 29.06], [-6.23, 9.9, 28.93], [-0.6, 6.54, 28.93], [-8.26, 11.11, 27.68], [-2.8, 7.86, 27.5], [-6.56, 7.94, 27.08], [-0.91, 4.58, 27.03], [0.93, 3.54, 23.76], [-4.65, 6.87, 23.91], [-0.95, 6.73, 24.22], [-6.37, 9.94, 23.42], [0.93, 6.12, 22.29], [-4.31, 8.75, 22.05], [-8.33, 8.85, 21.99], [-2.71, 6.12, 22.19], [-6.34, 7.85, 20.46], [-0.88, 4.48, 20.82], [-8.27, 11.04, 20.61], [-2.67, 7.88, 20.11], [-6.5, 5.68, 30.93], [-0.91, 2.34, 30.91], [-1.0, 8.91, 30.47], [-6.43, 12.15, 30.35], [-3.21, 10.24, 29.02], [2.41, 6.87, 29.06], [-8.04, 6.65, 28.93], [-2.41, 3.29, 28.93], [-10.08, 7.86, 27.68], [-4.61, 4.61, 27.5], [-4.75, 11.19, 27.08], [0.9, 7.83, 27.03], [2.81, 6.67, 24.23], [-2.65, 10.04, 23.69], [-2.71, 3.58, 23.67], [-8.18, 6.75, 23.52], [-0.9, 1.97, 22.18], [-6.21, 5.69, 22.1], [-6.62, 12.32, 22.18], [-0.86, 8.46, 22.12], [-4.58, 11.08, 20.84], [0.95, 7.86, 20.12], [-10.02, 7.78, 20.2], [-4.42, 4.4, 20.7]], "relaxed_positions_A": [[-6.35, 8.41, 7.57], [-4.53, 6.72, 7.47], [-4.54, 10.05, 8.39], [-6.35, 11.88, 8.63], [-4.54, 7.66, 9.92], [-6.35, 9.48, 9.95], [-9.97, 6.21, 11.03], [-4.53, 10.9, 11.08], [-6.35, 8.61, 12.36], [-4.53, 6.79, 12.45], [-4.53, 10.04, 13.5], [-6.35, 11.86, 13.59], [-4.53, 7.66, 14.87], [-6.35, 9.47, 14.97], [-9.96, 6.25, 16.03], [-4.53, 10.97, 16.02], [-6.33, 8.6, 17.43], [-4.54, 6.78, 17.48], [-4.51, 10.03, 18.33], [-6.36, 11.82, 18.64], [-2.72, 8.41, 7.57], [-0.91, 6.72, 7.47], [-4.54, 3.55, 8.39], [-6.35, 5.38, 8.63], [-0.91, 7.66, 9.92], [-2.72, 9.48, 9.95], [-6.35, 6.21, 11.03], [-4.53, 4.4, 11.08], [-2.72, 8.61, 12.36], [-0.91, 6.79, 12.45], [-4.53, 3.54, 13.5], [-6.35, 5.36, 13.59], [-0.91, 7.66, 14.86], [-2.72, 9.47, 14.96], [-6.35, 6.26, 16.03], [-4.54, 4.48, 15.99], [-2.72, 8.61, 17.41], [-0.91, 6.79, 17.45], [-4.53, 3.54, 18.28], [-6.34, 5.37, 18.61], [0.9, 1.91, 7.57], [-8.16, 6.72, 7.47], [-8.16, 10.05, 8.39], [0.9, 5.38, 8.63], [-8.16, 7.66, 9.92], [0.91, 2.98, 9.95], [0.91, 6.21, 11.03], [-8.16, 10.9, 11.08], [0.91, 2.11, 12.36], [-8.16, 6.79, 12.45], [-8.16, 10.04, 13.5], [0.91, 5.36, 13.58], [-8.16, 7.65, 14.87], [0.91, 2.97, 14.95], [0.91, 6.25, 16.0], [-8.16, 10.96, 16.01], [0.9, 2.11, 17.38], [-8.16, 6.8, 17.5], [-8.16, 9.98, 18.29], [0.9, 5.33, 18.57], [-2.72, 1.91, 7.57], [2.72, 6.72, 7.47], [-0.91, 3.55, 8.39], [-2.72, 5.38, 8.63], [-0.91, 1.16, 9.92], [-2.72, 2.98, 9.95], [-2.72, 6.21, 11.03], [-0.91, 4.4, 11.08], [-2.72, 2.11, 12.36], [2.72, 6.79, 12.45], [-0.91, 3.54, 13.5], [-2.72, 5.36, 13.59], [-0.9, 1.15, 14.86], [-2.72, 2.97, 14.96], [-2.72, 6.25, 16.02], [-0.9, 4.47, 15.99], [-2.71, 2.11, 17.39], [2.72, 6.79, 17.45], [-0.9, 3.51, 18.3], [-2.71, 5.34, 18.61], [-4.73, 8.94, 31.05], [0.86, 5.6, 31.03], [-2.86, 5.67, 30.59], [-8.29, 8.91, 30.47], [-5.06, 7.0, 29.14], [0.56, 3.63, 29.18], [-6.27, 9.91, 29.05], [-0.64, 6.55, 29.05], [-8.31, 11.12, 27.8], [-2.84, 7.87, 27.62], [-6.61, 7.95, 27.2], [-0.96, 4.59, 27.15], [0.93, 3.5, 23.74], [-4.7, 6.8, 23.9], [-1.01, 6.72, 24.31], [-6.38, 9.89, 23.45], [0.89, 6.1, 22.39], [-4.33, 8.67, 22.05], [-8.3, 8.78, 21.98], [-2.67, 6.1, 22.24], [-6.34, 7.75, 20.47], [-0.9, 4.45, 20.82], [-8.29, 11.04, 20.68], [-2.65, 7.85, 20.12], [-6.54, 5.7, 31.05], [-0.96, 2.35, 31.03], [-1.05, 8.92, 30.59], [-6.47, 12.16, 30.47], [-3.25, 10.25, 29.14], [2.37, 6.88, 29.18], [-8.08, 6.66, 29.05], [-2.46, 3.3, 29.05], [-10.12, 7.87, 27.8], [-4.65, 4.62, 27.62], [-4.79, 11.2, 27.2], [0.86, 7.84, 27.15], [2.75, 6.68, 24.32], [-2.71, 9.97, 23.72], [-2.74, 3.56, 23.71], [-8.23, 6.73, 23.58], [-0.97, 1.92, 22.22], [-6.33, 5.62, 22.16], [-6.67, 12.3, 22.31], [-0.93, 8.43, 22.15], [-4.65, 11.01, 20.82], [0.91, 7.8, 20.17], [-10.04, 7.71, 20.25], [-4.48, 4.41, 20.75]], "largest_force_eV_per_A": 0.071}, "notes_on_the_results": {"warnings": ["TaIrTe₄ has few states at its Fermi level, which its faces, strain or doping can therefore move, and it's calculated without spin–orbit coupling.", "The joined cell has rearranged, moving an atom of Ta in TaIrTe₄ by 1.3 Å, and another search could end elsewhere.", "In the joined cell, through much of the slab of TaIrTe₄, some distances between neighbours have changed by about 0.4 Å beyond any strain, so it may no longer have the structure that is named."]}, "run_times": ["structure search with the learned potential PET-MAD and D3 (128 atoms): 176 s on 16 vCPUs (Intel Xeon).", "r²SCAN+rVV10 relaxation of a slab in our DFT code, 3 runs (48 to 128 atoms): 71 to 417 s each on 16 vCPUs (Intel Xeon).", "r²SCAN+rVV10 single point of a slab in our DFT code (128 atoms): 282 s on 60 vCPUs (AMD EPYC).", "r²SCAN+rVV10 single point of a slab in our DFT code, 2 runs (48 to 80 atoms): 192 to 235 s each on 16 vCPUs (Intel Xeon)."]}